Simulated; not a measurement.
{"formula": "BaSn2F6", "space_group": "C2/c", "property": "relaxed structure and formation energy", "method": {"name": "r²SCAN", "program": "dft", "known_error": "On oxides and halides in our tests, it missed measured formation enthalpies by 0.07 eV per atom and volumes by 1% on average. Its competing phases and elements may have used any of our builds. Put on one zero, their energies agreed within 0.13 meV per atom in nine of ten, but about one magnetic run in fifty ended in another state."}, "notes": ["A learned potential took the relaxation's first steps, and DFT finished it. No distortion of lower symmetry was looked for, except any that an order of spins or orbitals brings, so the crystal may be unstable against one.", "The values with spin–orbit coupling rest on a further run, with no atom moved. All the others leave it out.", "The hull is built from a list of measured and predicted phases of these elements, in the same method. Most of those were relaxed by a learned potential and then loosely by DFT, which in a few left the potential's cell as it was.", "A label such as F1 counts that element's sites, in the structure's order.", "The formation energy is relative to bcc Ba, grey Sn and F₂ molecules.", "The gap of a halide in r²SCAN is typically 25 to 35% too narrow, by our tests."], "values": {"formation_energy_eV_per_atom": -2.997, "energy_above_hull_meV_per_atom": 30, "cohesive_energy_eV_per_atom": 4.53, "band_gap_eV": 3.73, "gap_is_direct": true, "least_direct_gap_eV": 3.73, "density_g_per_cm3": 5.2, "volume_Å3_per_atom": 17.33, "magnetic_order": "none", "formation_energy_with_spin_orbit_eV_per_atom": -2.991, "band_gap_with_spin_orbit_eV": 3.72, "least_direct_gap_with_spin_orbit_eV": 3.72, "dimensions_of_bonding": 3, "is_polar": false, "nearest_neighbours_Å": {"Sn–F": 2.05, "Ba–F": 2.69}, "neighbours": {"Ba": "8 F (2 at 2.69, 4 at 2.76 and 2 at 2.80 Å) [2 more F at 3.48 Å]", "Sn": "4 F at 2.05 to 2.36 Å [SnF₄, all to one side, with angles of 72 to 148°]", "F1": "1 Sn at 2.05 Å and 2 Ba at 2.69 and 2.76 Å", "F2": "1 Sn at 2.16 Å and 2 Ba at 2.76 and 2.80 Å", "F3": "2 Sn at 2.10 and 2.36 Å (108° apart)"}, "shortest_distances_of_other_pairs_Å": {"Sn–Sn": 3.44, "Ba–Sn": 3.88}, "lowest_mixture_of_other_formulas": [{"formula": "BaSnF4", "space_group": "P4/nmm", "share_of_atoms": 0.667, "formation_energy_eV_per_atom": -3.338, "structure_is_from": "the Materials Project"}, {"formula": "SnF2", "space_group": "Pbcn", "share_of_atoms": 0.333, "formation_energy_eV_per_atom": -2.406, "structure_is_from": "our own calculations"}], "energy_above_that_mixture_meV_per_atom": 30}, "structure": {"cell": {"a": 11.524, "b": 9.323, "c": 7.519, "beta": 129.46}, "sites": [["Ba", "4e", 0, 0.1535, 0.25], ["Sn", "8f", 0.1652, 0.4007, 0.0291], ["F", "8f", 0.112, 0.0768, 0.6885], ["F", "8f", 0.1938, 0.3906, 0.4365], ["F", "8f", 0.2481, 0.1611, 0.1347]], "relaxed_in": "r²SCAN", "before_relaxation": {"source": "a calculated one from the Alexandria database", "space_group": "C2/c", "cell": {"a": 11.65, "b": 9.624, "c": 7.527, "beta": 129.2}, "sites": [["Ba", "4e", 0, 0.1553, 0.25], ["Sn", "8f", 0.1684, 0.4023, 0.0278], ["F", "8f", 0.1079, 0.0729, 0.6908], ["F", "8f", 0.1922, 0.3903, 0.4181], ["F", "8f", 0.2483, 0.1686, 0.1446]]}}, "notes_on_the_results": {"notes": ["Through its 8 F, Ba shares edges with 4 Ba and 2 Sn, and corners with 4 Sn. Through its 4 F, Sn shares edges with 1 Ba and 1 Sn, and corners with 2 Ba.", "Another structure of this formula, one built by analogy in space group P-1, lies 24 meV per atom below the crystal. That structure has a formation energy of −3.021 eV per atom and 19.0 Å³ per atom, and is listed with 18 atoms in its primitive cell. On its own mesh of k-points, that structure's gap is 3.7 eV in r²SCAN.", "The SnF₂ in the mixture lies 4 meV per atom below a measured form, which is in space group C2/c (COD 1523455).", "No moments survive from a start with parallel spins.", "The band gap is direct, at Γ."]}, "run_times": {"relaxation_and_ground_state": ["The learned potential PET-MAD, first guess at the structure, which DFT may not use (18 atoms): 15 s on 4 vCPUs (AMD EPYC).", "r²SCAN single point, 2 runs (18 atoms): 9 s (24 k-points) and 19 s (32 k-points, spin-polarised) on 4 vCPUs (AMD EPYC).", "r²SCAN single point (18 atoms, 5×5×5 k-mesh): 9 s on 16 vCPUs (AMD EPYC).", "r²SCAN relaxation (18 atoms, 32 k-points, 8 steps): 13 s on 16 vCPUs (AMD EPYC).", "r²SCAN single point with band energies (18 atoms, 3×3×3 k-mesh, bands at 75 k-points): 10 s on 16 vCPUs (AMD EPYC).", "r²SCAN single point with band energies (18 atoms, 3×3×3 k-mesh, bands at 5 k-points): 11 s on 4 vCPUs (AMD EPYC).", "r²SCAN+SOC single point with band energies (18 atoms, 24 k-points, bands at 10 k-points): 13 s on 16 vCPUs (AMD EPYC).", "Together these used 16 vCPU-minutes."]}}